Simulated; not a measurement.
{"film": "amorphous In–Ga–Zn oxide (In:Ga:Zn = 3:1:1)", "defect": "one added H", "method": "Plane-wave PAW DFT in VASP 6.6.1, with the potentials In_d, Ga_d_GW, Zn, O and H, at 450 eV, in a periodic amorphous cell of about 72 metal atoms, made self-consistent at the one k-point (¼, ¼, ¼). Each run begins with a rough one in PBEsol, which in a charged cell gives a BRMIX warning, as it starts from neutral atoms. Every run is a single point at a structure that r²SCAN relaxed in our DFT code, in a cell that a learned potential had quenched. A defect's structure is a minimum from a search about one site. It needn't be the lowest there, nor its charge the stable one. The cell has one defect for about 100 O, and a uniform background cancels any charge. Its O are matched to the perfect film's by the least movement, which also names any vacant site, and a distance from the defect is from the nearest of that site and its H. r²SCAN and LAK are meta-GGAs, and HSE06 is a screened hybrid. A shift is a core electron's binding energy, as XPS sees it, less its element's mean in the perfect cell. An initial-state shift has no hole, and is that of the depth of r²SCAN's 1s level, for the metals too. A shift with the hole comes from the cost in total energy of taking an electron from one atom's O 1s, In 3d, Ga 2p or Zn 2p shell and out of the cell, while the valence electrons relax, without spin, and the atoms and the other core electrons are held. That cost less the 1s level's depth is set against its mean over eight O, or two atoms of that metal, drawn at random from the perfect cell, and the difference is added to the initial-state shift. A defect's cell is aligned with the perfect one on the levels of the half of the atoms that lie furthest from the defect. The atoms described are any hydroxyl's O, the nearest metal to any H on metal and, where electrons are trapped, the nearby metal or pair of metals whose spheres gain most s electrons in r²SCAN. Beside an H, those must also match the metals that hold the electrons in our DFT code. If that leaves no O or no metal, the most changed one is added, which is that within 4 Å whose 1s level the defect moves most, up or down. In, Ga and Zn count as bonded to O within 2.65, 2.35 and 2.5 Å, and to H within 2.45, 2.2 and 2.25, and H to O within 1.3. Sites with no such form, which can be most of them, give no value. Two sites that lead to one form count once, and a quantity is over those that have it in all its methods.", "film's_making": "The film is modelled by 8 cubic, periodic and stoichiometric cells of 168 atoms, with no surface and no hydrogen of their own. A learned potential cooled each from a melt, at 10 K/ps from 1,900 to 700 K, at no pressure. r²SCAN relaxed the cells to zero pressure, though a cube keeps a shear stress of about 1 GPa, and aged them: it put a vacancy (neutral, and +2) or a proton at each O, or a hydride beside each metal atom, relaxed, undid that and relaxed again, and kept any form that was over 0.04 eV lower with no O–O or metal–metal bond. A wider search can still find lower ones. A sputtered or ALD film isn't made so, and its structure may differ.", "known_errors": "An initial-state shift can have the wrong sign beside a defect: in our first 450 or so defects, r²SCAN's hole added 0.4 to 1.0 eV at a hydroxyl, and took 0.3 to 1.0 eV from a metal with trapped electrons, 0.2 ± 0.1 from a hydride's metal and 0.1 ± 0.2 from an O beside a vacancy. Beside a charged defect that was alone, with no free carriers, the shifts would be roughly 0.2 eV higher for each positive charge and lower for each negative one, which can be 100% of them, and that isn't added. The few drawn atoms leave the zero of the shifts with a hole unsure by about 0.04 eV, or 8% of a shift of 0.5 eV. In five defects' cells, a cutoff of 600 eV or four k-points moved r²SCAN's shifts by at most 0.01 eV, or 2% of their mean size. Between gases, such shifts were within about 5% of those of PySCF with all electrons, though each metal had only two or three gases. No larger cell was tried, and no second code has repeated a film.", "lab_check": "Against hydroxyls' measured O 1s shifts in eight crystalline hydroxides and oxyhydroxides, r²SCAN's were 14% (0.16 eV) off on average, mostly too small, which passes our bar of 25%. LAK's and HSE06's were 12% off. In amorphous InGaZnO₄, ZnGa₂O₄ and ZnAl₂O₄, seven separations of O 1s from a metal's line, less the same in that metal's own oxide, were 92% (0.23 eV) off in r²SCAN, which misses that bar, though the sources themselves scatter by 0.1 to 0.3 eV. The shifts of metal–metal bonds in GaSe and InSe had the right sign and were 33% too small, but are too few for a test. No shift at a vacancy or a hydride was checked.", "summary_of": "XPS shifts", "density_g/cm³": 6.27, "cells": 8, "the Ga 2p shift of a metal with a share of the trapped electrons at charge −1 (with two electrons trapped on metals), with the hole, in eV": {"values": 9, "how_many_of_those_are_of_a_form_that": {"is of a sort that in HSE06 is almost never as stable as charge +1, except in Ga-rich films with no In": 9, "is shallow in r²SCAN, and may ionise in a larger cell": 5, "leaves a lasting rearrangement of the film": 6, "lies over another that a wider search found at its site": 4}, "mean": {"r²SCAN": -0.62, "LAK": -0.67, "HSE06": -0.68}, "standard_deviation": {"r²SCAN": 0.2, "LAK": 0.21, "HSE06": 0.23}, "least": {"r²SCAN": -0.87, "LAK": -0.94, "HSE06": -0.98}, "most": {"r²SCAN": -0.22, "LAK": -0.28, "HSE06": -0.22}}, "the Ga 2p shift of the most changed metal within 4 Å at charge +1, with the hole, in eV": {"values": 4, "how_many_of_those_are_of_a_form_that": {"lies over another that a wider search found at its site": 1}, "mean": {"r²SCAN": 0.15, "LAK": 0.16, "HSE06": 0.15}, "standard_deviation": {"r²SCAN": 0.14, "LAK": 0.13, "HSE06": 0.16}, "least": {"r²SCAN": 0.0, "LAK": 0.02, "HSE06": -0.01}, "most": {"r²SCAN": 0.28, "LAK": 0.28, "HSE06": 0.29}}, "the In 3d shift of a metal with a share of the trapped electrons at charge −1 (with two electrons trapped on metals), with the hole, in eV": {"values": 38, "how_many_of_those_are_of_a_form_that": {"is of a sort that in HSE06 is almost never as stable as charge +1, except in Ga-rich films with no In": 38, "is shallow in r²SCAN, and may ionise in a larger cell": 20, "leaves a lasting rearrangement of the film": 22, "lies over another that a wider search found at its site": 11, "relaxes to another structure in HSE06": 1}, "mean": {"r²SCAN": -0.35, "LAK": -0.38, "HSE06": -0.42}, "standard_deviation": {"r²SCAN": 0.25, "LAK": 0.26, "HSE06": 0.29}, "least": {"r²SCAN": -0.99, "LAK": -1.0, "HSE06": -1.24}, "most": {"r²SCAN": 0.15, "LAK": 0.13, "HSE06": 0.1}, "mean_by_the_atom's_neighbours,_or_for_a_hydroxyl's_H_by_its_O's": {"3 O (13 values)": {"r²SCAN": -0.31, "LAK": -0.33, "HSE06": -0.37}, "4 O (16 values)": {"r²SCAN": -0.42, "LAK": -0.45, "HSE06": -0.51}, "5 O (9 values)": {"r²SCAN": -0.28, "LAK": -0.31, "HSE06": -0.36}}}, "the In 3d shift of the most changed metal within 4 Å at charge +1, with the hole, in eV": {"values": 22, "how_many_of_those_are_of_a_form_that": {"leaves a lasting rearrangement of the film": 4, "lies over another that a wider search found at its site": 1, "relaxes to another structure in HSE06": 1}, "mean": {"r²SCAN": 0.22, "LAK": 0.23, "HSE06": 0.23}, "standard_deviation": {"r²SCAN": 0.25, "LAK": 0.26, "HSE06": 0.27}, "least": {"r²SCAN": -0.37, "LAK": -0.4, "HSE06": -0.4}, "most": {"r²SCAN": 0.68, "LAK": 0.72, "HSE06": 0.72}, "mean_by_the_atom's_neighbours,_or_for_a_hydroxyl's_H_by_its_O's": {"5 O (8 values)": {"r²SCAN": 0.36, "LAK": 0.37, "HSE06": 0.38}, "6 O (13 values)": {"r²SCAN": 0.12, "LAK": 0.13, "HSE06": 0.12}}}, "the In 3d shift of the nearest metal to an H on metal at charge −1, with the hole, in eV": {"values": 18, "how_many_of_those_are_of_a_form_that": {"leaves a lasting rearrangement of the film": 8, "is of a sort that usually isn't the lowest at this charge": 18, "relaxes to another structure in HSE06": 1}, "mean": {"r²SCAN": -0.16, "LAK": -0.17, "HSE06": -0.19}, "standard_deviation": {"r²SCAN": 0.18, "LAK": 0.19, "HSE06": 0.18}, "least": {"r²SCAN": -0.45, "LAK": -0.5, "HSE06": -0.49}, "most": {"r²SCAN": 0.13, "LAK": 0.13, "HSE06": 0.14}, "mean_by_the_atom's_neighbours,_or_for_a_hydroxyl's_H_by_its_O's": {"4 O and 1 H (4 values)": {"r²SCAN": -0.08, "LAK": -0.1, "HSE06": -0.08}, "5 O and 1 H (14 values)": {"r²SCAN": -0.19, "LAK": -0.19, "HSE06": -0.22}}}, "the O 1s shift of a hydroxyl's O at charge +1, with the hole, in eV": {"values": 32, "how_many_of_those_are_of_a_form_that": {"lies over another that a wider search found at its site": 3, "leaves a lasting rearrangement of the film": 5, "relaxes to another structure in HSE06": 1}, "mean": {"r²SCAN": 1.52, "LAK": 1.65, "HSE06": 1.53}, "standard_deviation": {"r²SCAN": 0.36, "LAK": 0.37, "HSE06": 0.37}, "least": {"r²SCAN": 0.62, "LAK": 0.75, "HSE06": 0.59}, "most": {"r²SCAN": 2.04, "LAK": 2.19, "HSE06": 2.05}, "mean_by_the_atom's_neighbours,_or_for_a_hydroxyl's_H_by_its_O's": {"In2Zn (5 values)": {"r²SCAN": 1.54, "LAK": 1.67, "HSE06": 1.55}, "In3 (13 values)": {"r²SCAN": 1.61, "LAK": 1.75, "HSE06": 1.63}}}, "the O 1s shift of a hydroxyl's O at charge −1 (with two electrons trapped on metals), with the hole, in eV": {"values": 33, "how_many_of_those_are_of_a_form_that": {"is of a sort that in HSE06 is almost never as stable as charge +1, except in Ga-rich films with no In": 33, "is shallow in r²SCAN, and may ionise in a larger cell": 19, "leaves a lasting rearrangement of the film": 18, "lies over another that a wider search found at its site": 9, "relaxes to another structure in HSE06": 1}, "mean": {"r²SCAN": 1.11, "LAK": 1.22, "HSE06": 1.09}, "standard_deviation": {"r²SCAN": 0.5, "LAK": 0.51, "HSE06": 0.51}, "least": {"r²SCAN": 0.21, "LAK": 0.3, "HSE06": 0.16}, "most": {"r²SCAN": 2.25, "LAK": 2.41, "HSE06": 2.26}, "mean_by_the_atom's_neighbours,_or_for_a_hydroxyl's_H_by_its_O's": {"In2 (9 values)": {"r²SCAN": 0.88, "LAK": 1.0, "HSE06": 0.85}, "In2Zn (10 values)": {"r²SCAN": 0.93, "LAK": 1.02, "HSE06": 0.88}, "InZn2 (4 values)": {"r²SCAN": 1.32, "LAK": 1.41, "HSE06": 1.31}}}, "the O 1s shift of the most changed O within 4 Å at charge −1, with the hole, in eV": {"values": 32, "how_many_of_those_are_of_a_form_that": {"leaves a lasting rearrangement of the film": 12, "is of a sort that usually isn't the lowest at this charge": 32, "lies over another that a wider search found at its site": 1, "relaxes to another structure in HSE06": 1}, "mean": {"r²SCAN": -0.44, "LAK": -0.45, "HSE06": -0.46}, "standard_deviation": {"r²SCAN": 0.4, "LAK": 0.4, "HSE06": 0.41}, "least": {"r²SCAN": -1.15, "LAK": -1.18, "HSE06": -1.21}, "most": {"r²SCAN": 0.71, "LAK": 0.71, "HSE06": 0.72}, "mean_by_the_atom's_neighbours,_or_for_a_hydroxyl's_H_by_its_O's": {"In2Ga (3 values)": {"r²SCAN": -0.34, "LAK": -0.34, "HSE06": -0.36}, "In2Zn (4 values)": {"r²SCAN": -0.82, "LAK": -0.83, "HSE06": -0.87}, "In3Zn (3 values)": {"r²SCAN": -0.59, "LAK": -0.62, "HSE06": -0.62}, "In4 (5 values)": {"r²SCAN": -0.6, "LAK": -0.61, "HSE06": -0.61}, "InGa2 (3 values)": {"r²SCAN": 0.01, "LAK": 0.01, "HSE06": 0.0}, "InGaZn (3 values)": {"r²SCAN": -0.31, "LAK": -0.34, "HSE06": -0.34}}}, "the Zn 2p shift of a metal with a share of the trapped electrons at charge −1 (with two electrons trapped on metals), with the hole, in eV": {"values": 8, "how_many_of_those_are_of_a_form_that": {"is shallow in r²SCAN, and may ionise in a larger cell": 6, "is of a sort that in HSE06 is almost never as stable as charge +1, except in Ga-rich films with no In": 8, "lies over another that a wider search found at its site": 2, "relaxes to another structure in HSE06": 1, "leaves a lasting rearrangement of the film": 3}, "mean": {"r²SCAN": -0.01, "LAK": -0.07, "HSE06": -0.1}, "standard_deviation": {"r²SCAN": 0.2, "LAK": 0.22, "HSE06": 0.21}, "least": {"r²SCAN": -0.34, "LAK": -0.45, "HSE06": -0.44}, "most": {"r²SCAN": 0.27, "LAK": 0.24, "HSE06": 0.18}}, "the Zn 2p shift of the most changed metal within 4 Å at charge +1, with the hole, in eV": {"values": 6, "how_many_of_those_are_of_a_form_that": {"lies over another that a wider search found at its site": 1, "leaves a lasting rearrangement of the film": 1}, "mean": {"r²SCAN": 0.34, "LAK": 0.32, "HSE06": 0.35}, "standard_deviation": {"r²SCAN": 0.09, "LAK": 0.08, "HSE06": 0.11}, "least": {"r²SCAN": 0.24, "LAK": 0.22, "HSE06": 0.22}, "most": {"r²SCAN": 0.49, "LAK": 0.45, "HSE06": 0.52}}, "the Zn 2p shift of the nearest metal to an H on metal at charge −1, with the hole, in eV": {"values": 11, "how_many_of_those_are_of_a_form_that": {"leaves a lasting rearrangement of the film": 4, "is of a sort that usually isn't the lowest at this charge": 11, "lies over another that a wider search found at its site": 1}, "mean": {"r²SCAN": 0.11, "LAK": 0.07, "HSE06": 0.08}, "standard_deviation": {"r²SCAN": 0.15, "LAK": 0.17, "HSE06": 0.15}, "least": {"r²SCAN": -0.18, "LAK": -0.21, "HSE06": -0.21}, "most": {"r²SCAN": 0.37, "LAK": 0.41, "HSE06": 0.36}, "mean_by_the_atom's_neighbours,_or_for_a_hydroxyl's_H_by_its_O's": {"3 O and 1 H (7 values)": {"r²SCAN": 0.04, "LAK": -0.01, "HSE06": 0.02}, "4 O and 1 H (4 values)": {"r²SCAN": 0.22, "LAK": 0.22, "HSE06": 0.19}}}, "the change from the perfect film in the mean initial-state shift of the O other than a hydroxyl's within 4 Å of the defect at charge +1, in eV": {"values": 32, "how_many_of_those_are_of_a_form_that": {"lies over another that a wider search found at its site": 3, "leaves a lasting rearrangement of the film": 5, "relaxes to another structure in HSE06": 1}, "mean": {"r²SCAN": 0.1}, "standard_deviation": {"r²SCAN": 0.07}, "least": {"r²SCAN": -0.18}, "most": {"r²SCAN": 0.22}}, "the change from the perfect film in the mean initial-state shift of the O other than a hydroxyl's within 4 Å of the defect at charge −1 (with two electrons trapped on metals), in eV": {"values": 33, "how_many_of_those_are_of_a_form_that": {"is of a sort that in HSE06 is almost never as stable as charge +1, except in Ga-rich films with no In": 33, "is shallow in r²SCAN, and may ionise in a larger cell": 19, "leaves a lasting rearrangement of the film": 18, "lies over another that a wider search found at its site": 9, "relaxes to another structure in HSE06": 1}, "mean": {"r²SCAN": -0.05}, "standard_deviation": {"r²SCAN": 0.1}, "least": {"r²SCAN": -0.21}, "most": {"r²SCAN": 0.29}}, "the change from the perfect film in the mean initial-state shift of the O within 4 Å of the defect at charge −1, in eV": {"values": 32, "how_many_of_those_are_of_a_form_that": {"leaves a lasting rearrangement of the film": 12, "is of a sort that usually isn't the lowest at this charge": 32, "lies over another that a wider search found at its site": 1, "relaxes to another structure in HSE06": 1}, "mean": {"r²SCAN": -0.11}, "standard_deviation": {"r²SCAN": 0.07}, "least": {"r²SCAN": -0.27}, "most": {"r²SCAN": 0.01}}, "the change from the perfect film in the number of the cell's O other than a hydroxyl's with an initial-state shift of over +0.8 eV at charge +1": {"values": 32, "how_many_of_those_are_of_a_form_that": {"lies over another that a wider search found at its site": 3, "leaves a lasting rearrangement of the film": 5, "relaxes to another structure in HSE06": 1}, "mean": {"r²SCAN": 0.03}, "standard_deviation": {"r²SCAN": 0.74}, "least": {"r²SCAN": -1.0}, "most": {"r²SCAN": 1.0}}, "the change from the perfect film in the number of the cell's O other than a hydroxyl's with an initial-state shift of over +0.8 eV at charge −1 (with two electrons trapped on metals)": {"values": 33, "how_many_of_those_are_of_a_form_that": {"is of a sort that in HSE06 is almost never as stable as charge +1, except in Ga-rich films with no In": 33, "is shallow in r²SCAN, and may ionise in a larger cell": 19, "leaves a lasting rearrangement of the film": 18, "lies over another that a wider search found at its site": 9, "relaxes to another structure in HSE06": 1}, "mean": {"r²SCAN": -0.36}, "standard_deviation": {"r²SCAN": 0.99}, "least": {"r²SCAN": -3.0}, "most": {"r²SCAN": 1.0}}, "the change from the perfect film in the number of the cell's O with an initial-state shift of over +0.8 eV at charge −1": {"values": 32, "how_many_of_those_are_of_a_form_that": {"leaves a lasting rearrangement of the film": 12, "is of a sort that usually isn't the lowest at this charge": 32, "lies over another that a wider search found at its site": 1, "relaxes to another structure in HSE06": 1}, "mean": {"r²SCAN": -0.41}, "standard_deviation": {"r²SCAN": 0.67}, "least": {"r²SCAN": -2.0}, "most": {"r²SCAN": 1.0}}}